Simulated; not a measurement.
{"formula": "AgMnTe2", "space_group": "P2_1/m", "property": "relaxed structure and formation energy", "method": {"name": "r²SCAN+rVV10", "program": "dft"}, "notes": ["A learned potential took the relaxation's first steps, and DFT finished it. No distortion of lower symmetry was looked for, except any that an order of spins or orbitals brings, so the crystal may be unstable against one.", "The values with spin–orbit coupling rest on a further run, with no atom moved and the spins started along c. All the others leave it out.", "The hull is built from a list of measured and predicted phases of these elements, in the same method. Most of those were relaxed by a learned potential and then loosely by DFT, which in a few left the potential's cell as it was.", "In our tests the cohesive energies of 22 transition metals missed by 0.4 eV per atom on average, and a compound carries its elements' errors in proportion.", "The states at the Fermi level are averaged over about 0.1 eV.", "A label such as Te1 counts that element's sites, in the structure's order.", "The formation energy is relative to fcc Ag, antiferromagnetic δ-Mn (lower in r²SCAN+rVV10 than its usual form) and trigonal Te.", "Our list of phases has no other structure of this formula, so none was compared.", "r²SCAN+rVV10 can give a metal moments that are too large, or that the real one lacks, and can choose the wrong order."], "caution": "Some of these results are doubtful; see the notes after them.", "structure": {"cell": {"a": 7.028, "b": 4.182, "c": 7.347, "beta": 105.38}, "sites": [["Ag", "2e", 0.1364, 0.25, 0.0832], ["Mn", "2e", 0.2822, 0.25, 0.5044], ["Te", "2e", 0.5344, 0.25, 0.2653], ["Te", "2e", 0.9814, 0.25, 0.6966]], "relaxed_in": "r²SCAN+rVV10", "before_relaxation": {"source": "a calculated one from the Alexandria database", "space_group": "P2_1/m", "cell": {"a": 7.078, "b": 4.206, "c": 7.435, "beta": 105.86}, "sites": [["Ag", "2e", 0.1388, 0.25, 0.0836], ["Mn", "2e", 0.2805, 0.25, 0.5002], ["Te", "2e", 0.5368, 0.25, 0.2753], ["Te", "2e", 0.9832, 0.25, 0.6936]]}}, "values": {"formation_energy_eV_per_atom": -0.277, "energy_above_hull_meV_per_atom": 49, "cohesive_energy_eV_per_atom": 3.19, "band_gap_eV": 0.0, "states_at_fermi_level_per_eV_per_atom": 0.39, "unenhanced_sommerfeld_coefficient_mJ_per_K2_per_mol_of_atoms": 0.93, "density_g_per_cm3": 6.67, "volume_Å3_per_atom": 26.02, "magnetic_order": "ferromagnetic", "kind_of_order_is_decided_in_this_method": false, "net_moment_μB_per_formula_unit": 4.0, "formation_energy_with_spin_orbit_eV_per_atom": -0.274, "band_gap_with_spin_orbit_eV": 0.0, "states_at_fermi_level_with_spin_orbit_per_eV_per_atom": 0.42, "dimensions_of_bonding": 3, "is_polar": false, "nearest_neighbours_Å": {"Ag–Te": 2.76, "Mn–Te": 2.78}, "neighbours": {"Ag": "4 Te (2 at 2.76 and 2 at 2.90 Å), 2 Ag at 2.88 Å and 1 Mn at 2.99 Å [AgTe₄, with angles of 92, 98, 119 and 125°]", "Mn": "6 Te at 2.78 to 2.92 Å and 1 Ag at 2.99 Å [MnTe₆ octahedron, angles 78 to 97°]", "Te1": "1 Ag at 2.76 Å and 3 Mn (2 at 2.78 and 1 at 2.81 Å)", "Te2": "3 Ag (1 at 2.76 and 2 at 2.90 Å) and 3 Mn (1 at 2.84 and 2 at 2.92 Å)"}, "shortest_distances_of_other_pairs_Å": {"Mn–Mn": 3.72}, "lowest_mixture_of_other_formulas": [{"formula": "Ag2Te", "space_group": "P2_1/c", "share_of_atoms": 0.375, "formation_energy_eV_per_atom": -0.081, "structure_is_from": "the Materials Project"}, {"formula": "MnTe2", "space_group": "P-3m1", "share_of_atoms": 0.375, "formation_energy_eV_per_atom": -0.41, "structure_is_by_analogy": true}, {"formula": "MnTe", "space_group": "P4/nmm", "share_of_atoms": 0.25, "formation_energy_eV_per_atom": -0.568, "structure_is_from": "our own calculations"}], "energy_above_that_mixture_meV_per_atom": 49}, "notes_on_the_results": {"notes": ["Through its 4 Te, Ag shares a face with 1 Mn, edges with 2 Ag, and corners with 2 Ag (Ag–Te–Ag 92°) and 9 Mn. Through its 6 Te, Mn shares a face with 1 Ag, edges with 6 Mn, and corners with 9 Ag.", "The MnTe₂ in the mixture lies 5 meV per atom below a measured form, which is in space group Pa-3 (COD 1011352).", "The MnTe in the mixture lies 12 meV per atom below its usual form, which is in space group P6_3/mmc (COD 1537607).", "The magnetic order is undecided, since the lowest states are too close to rank with confidence."], "on_the_method": {"known_error": "On compounds with a large volume per atom in our tests, it missed measured formation enthalpies by 0.06 eV per atom and volumes by 1.7% on average. Its competing phases and elements may have used any of our builds. Put on one zero, their energies agreed within 0.13 meV per atom in nine of ten, but about one magnetic run in fifty ended in another state."}}, "run_times": {"relaxation_and_ground_state": ["The learned potential PET-OMat, first guess at the structure, which DFT may not use (8 atoms): 8 s on 4 vCPUs (Intel Xeon).", "r²SCAN+rVV10 single point (8 atoms, 48 k-points, spin-polarised): 12 s on 4 vCPUs (AMD EPYC).", "r²SCAN+rVV10 single point, 20 runs (spin-polarised): from 7 s (8 atoms, 240 k-points, light settings) to 31 s (16 atoms, 120 k-points, light settings) on 16 vCPUs (AMD EPYC), summing to 6.3 min.", "r²SCAN+rVV10 relaxation, 3 runs (spin-polarised, 7 steps): from 25 s (8 atoms, 200 k-points) to 63 s (16 atoms, 100 k-points) on 16 vCPUs (AMD EPYC), summing to 2.1 min.", "r²SCAN+rVV10 single point with band energies, 3 runs (8 atoms, 448 k-points, spin-polarised): from 13 s (bands at 23 k-points) to 34 s (bands at 311 k-points) on 16 vCPUs (AMD EPYC), summing to 66 s.", "r²SCAN+rVV10 single point with density of states (8 atoms, 96 k-points, 768-point k-mesh for the density of states, spin-polarised): 20 s on 16 vCPUs (AMD EPYC).", "r²SCAN+rVV10+SOC single point with density of states (8 atoms, 96 k-points, 768-point k-mesh for the density of states): 62 s on 16 vCPUs (AMD EPYC).", "Together these used 2.9 vCPU-hours."]}}